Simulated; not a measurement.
{"formula": "K3BiCl6", "space_group": "P2_1/c", "property": "refractive index and optical absorption", "method": {"name": "r²SCAN with spin–orbit coupling, by independent particles, with the shift that would give HSE06's gap without the coupling, and without excitons, local fields or phonons", "program": "dft", "known_error": "In our tests it missed 15 measured gaps of compounds of Tl, Pb or Bi by 0.4 eV on average, mostly too low, and eight refractive indices were 4% too high."}, "notes": ["Each transition is smeared by 0.1 eV, which limits how well an onset is placed.", "The remaining notes are on the crystal's structure and ground state.", "Without spin–orbit coupling, the gap in r²SCAN+rVV10 of a compound of Pb, Bi or Po can be far wider than the real one, as it is in PbTe and Bi₂Te₃.", "With spin–orbit coupling a gap in r²SCAN+rVV10 is usually too narrow, so it needn't be nearer the real one than the gap without."], "caution": "The crystal's structure or ground state is in some doubt; see the notes after the results.", "structure": {"cell": {"a": 7.287, "b": 7.99, "c": 12.55, "beta": 122.92}, "sites": [["K", "2a", 0, 0, 0], ["K", "4e", 0.2078, 0.087, 0.7429], ["Bi", "2d", 0.5, 0, 0.5], ["Cl", "4e", 0.1377, 0.174, 0.442], ["Cl", "4e", 0.2596, 0.7128, 0.4217], ["Cl", "4e", 0.406, 0.0617, 0.2629]], "relaxed_in": "r²SCAN+rVV10", "starting_structure": "a calculated one from the Open Quantum Materials Database"}, "values": {"refractive_index_at_long_wavelengths": 1.78, "electronic_permittivity": 3.17, "refractive_index_at_589_nm": 1.84, "birefringence_at_long_wavelengths": 0.007, "birefringence_at_589_nm": 0.007, "abbe_number": 18, "onset_of_direct_absorption_at_1_per_μm_eV": 4.01, "onset_above_band_gap_eV": 0.05, "onset_of_direct_absorption_at_10_per_μm_eV": 4.01, "direct_absorption_at_589_nm_per_μm": 0, "efficiency_of_an_ideal_solar_cell_0.5_μm_thick_by_direct_absorption_percent": 0.0}, "ground_state": {"method": "r²SCAN+rVV10", "program": "dft", "energy_above_hull_meV_per_atom": 21, "magnetic_order": "none"}, "notes_on_the_results": {"notes": ["Every transition is moved up by 0.54 eV, which without the coupling would make the least direct gap 5.20 eV, as in HSE06. The coupling narrows r²SCAN's least direct gap by 1.19 eV, to 3.47 eV, which the shift makes 4.01 eV. It narrows r²SCAN's band gap by 1.19 eV, and the same change turns the 5.15 eV in HSE06 into 3.97 eV.", "Up to 11 eV, the mean ε₂, smoothed by 0.1 eV, has 5 peaks, of which the lowest in energy and the most prominent are 3.9 at 4.1 eV, 3.9 at 5.5 eV, 4.3 at 6.0 eV and 4.9 at 7.4 eV.", "Without the coupling, by the same functional and shift, absorption would reach 1 per μm at 5.20 eV, which is 0.05 eV above its band gap of 5.15 eV; the index at 589 nm would be 1.80; the Abbe number would be 24.9; a film's efficiency would be 0.0%.", "The remaining notes are on the crystal's structure and ground state.", "Learned potentials relaxed some other structures of this formula and put them higher, and DFT didn't calculate them, so one may still be lower."]}, "run_times": {"this_property": ["r²SCAN single point (20 atoms, 24 k-points): 22 s on 4 vCPUs (Intel Xeon).", "r²SCAN single point (20 atoms, 72 k-points): 18 s on 16 vCPUs (Intel Xeon).", "r²SCAN single point with band energies, 2 runs (20 atoms, 24 k-points): 19 s (bands at 55 k-points) and 25 s (bands at 31 k-points) on 16 vCPUs (Intel Xeon).", "HSE06 single point with band energies (20 atoms, 12 k-points, bands at 8 k-points): 49 s on 16 vCPUs (Intel Xeon).", "r²SCAN+SOC single point with band energies (20 atoms, 24 k-points, with a search for the band edges over many further k-points): 38 s on 16 vCPUs (Intel Xeon).", "r²SCAN+SOC single point with independent-particle optics (20 atoms, 36 k-points, 288-point k-mesh for the optics, 382 bands): 17 min on 16 vCPUs (Intel Xeon).", "r²SCAN single point with independent-particle optics (20 atoms, 36 k-points, 288-point k-mesh for the optics, 191 bands): 3.1 min on 16 vCPUs (Intel Xeon).", "r²SCAN single point with independent-particle optics (20 atoms, 36 k-points, 191 bands, k·p interpolation between the k-points): 2.6 min on 4 vCPUs (Intel Xeon).", "Together these used 6.3 vCPU-hours."]}}